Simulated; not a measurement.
{"series": "Rh(CH2CHCH2)(CO)2* + O* → Rh(CH2CHCH)(CO)2* + OH* on Rh(111)", "what_changes": "the layer that covers the face", "about": "These values are gathered from the members' own records, and the series may have further members that aren't given here. A pair of members is compared in the methods that have both. The methods disagree on it if two put it in opposite orders, each by more than any stated margin, and it's otherwise too close to tell if one is within that margin. Signs are counted likewise. A percentage is null where the mean size is within the margin. Agreement between methods doesn't show that they're right.", "quantities": [{"quantity": "the top above the reactants, in eV", "methods_and_checks": ["Plane-wave PAW DFT. rev-vdW-DF2 made the structures and vibrations, from starts that learned potentials proposed, and r²SCAN+rVV10, optB88-vdW and RPBE are single points on those structures. optB88-vdW is close kin to rev-vdW-DF2, so their agreement shows little. RPBE has no dispersion, so it binds large fragments too weakly, to the slab and to each other. A star marks what is adsorbed. Energies are electronic, with no zero-point energy unless they say so. PET-MAD ran with D3 dispersion. A covered cell keeps its whole layer, and no barrier to getting through that is counted. Against 15 barriers of small molecules on Ru, Rh, Ir and NiAl, derived from measurements (three are those of functionals that match molecular beams, one of them RPBE), the mean absolute error was 0.41 eV (46% of the mean size) in rev-vdW-DF2, 0.50 (55%) in r²SCAN+rVV10, 0.35 (39%) in optB88-vdW and 0.16 (18%) in RPBE. On average rev-vdW-DF2 put the 7 from the gas 0.56 eV (77%) too low, the 5 splittings on the surface 0.29 eV (31%) too low and the 3 recombinations 0.28 eV (22%) too high. In rev-vdW-DF2, 29 differences between them of over 0.2 eV (0.87 on average) were 58% off, and 86% had the right sign. So rev-vdW-DF2 missed our pass mark (0.2 eV and 25%, with differences under 50% off and 85% right in sign). RPBE met it. Trends between faces are barely tested. No measured case had a halogen, a precursor or a large ligand, or was on Mo or a silicide. That check is of clean faces. Among spectators only two values were checked, water's binding among O on Ru and CO's barrier to burning among O on Rh (with 0.44 of a layer, against the measured 0.5), and the mean absolute error was 0.18 eV (20% of the mean size) in rev-vdW-DF2, 0.33 (37%) in r²SCAN+rVV10, 0.18 (21%) in optB88-vdW and 0.27 (30%) in RPBE. These are too few for a pass."], "members": [{"member": "none", "rev-vdW-DF2": 1.43, "r²SCAN+rVV10": 1.43, "optB88-vdW": 1.57, "RPBE": 1.77}, {"member": "O*, 8 in the cell, or 7.9 a nm²", "note": "Its own record lists doubts. ", "rev-vdW-DF2": 1.66, "r²SCAN+rVV10": 1.74, "optB88-vdW": 1.67, "RPBE": 1.72}], "agreement": {"margin": 0.05, "all methods but RPBE": {"on_each_member's_sign": {"agree": 2, "disagree": 0}, "on_each_pair's_order": {"agree": 1, "disagree": 0}}, "all methods": {"on_each_member's_sign": {"agree": 2, "disagree": 0}, "on_each_pair's_order": {"agree": 0, "disagree": 0, "too_close_to_tell": 1}}, "r²SCAN+rVV10 against rev-vdW-DF2": {"on_each_member's_sign": {"agree": 2, "disagree": 0}, "on_each_pair's_order": {"agree": 1, "disagree": 0}, "mean_difference": 0.04, "mean_absolute_difference_as_percent_of_the_mean_size": 2.6, "mean_absolute_difference_in_changes_between_members_as_percent_of_their_mean_size": 34.8}, "optB88-vdW against rev-vdW-DF2": {"on_each_member's_sign": {"agree": 2, "disagree": 0}, "on_each_pair's_order": {"agree": 1, "disagree": 0}, "mean_difference": 0.075, "mean_absolute_difference_as_percent_of_the_mean_size": 4.9, "mean_absolute_difference_in_changes_between_members_as_percent_of_their_mean_size": 56.5}, "RPBE against rev-vdW-DF2": {"on_each_member's_sign": {"agree": 2, "disagree": 0}, "on_each_pair's_order": {"agree": 0, "disagree": 0, "too_close_to_tell": 1}, "mean_difference": 0.2, "mean_absolute_difference_as_percent_of_the_mean_size": 12.9, "mean_absolute_difference_in_changes_between_members_as_percent_of_their_mean_size": 121.7}}}]}